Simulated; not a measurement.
{"formula": "AcNp2O8", "space_group": "C2/m", "property": "magnetic ground state among collinear orders", "method": {"name": "r²SCAN", "program": "dft", "known_error": "On compounds of Ce, Yb and the actinides in our tests, it told rightly whether a magnet has a net moment or is an antiferromagnet in 29 of 41, and gave moments to 30 of 43 that have no magnetic order."}, "notes": ["The moments are spins alone, and a site's is that within a sphere whose radius is about 0.4 of its atom's shortest bond.", "A label such as O2 counts that element's sites, in the structure's order.", "The values with spin–orbit coupling rest on a further run, with no atom moved and the spins started along c. All the others leave it out.", "The polarisation is averaged over about 0.1 eV.", "A partly filled 5f shell has several states in r²SCAN, and a calculation can end in one that is up to 0.1 eV per atom above the lowest, with another gap and another ranking of the magnetic orders.", "The moments on neptunium are the spins alone, without the orbital moment, which opposes the spin and is usually as large or larger. The real moments on neptunium, and their order, may be quite different, or they may vanish.", "r²SCAN can give a metal moments that are too large, or that the real one lacks, and can choose the wrong order."], "caution": "Some of these results are doubtful; see the notes after them.", "structure": {"cell": {"a": 10.257, "b": 7.699, "c": 4.53, "beta": 98.68}, "sites": [["Ac", "2a", 0, 0, 0], ["Np", "4i", 0.3664, 0, 0.7164], ["O", "4i", 0.175, 0, 0.6939], ["O", "4i", 0.428, 0, 0.2283], ["O", "8j", 0.1282, 0.2598, 0.2614]], "relaxed_in": "r²SCAN", "starting_structure": "a calculated one from the Alexandria database"}, "values": {"magnetic_order": "ferromagnetic", "kind_of_order_is_decided_in_this_method": false, "net_moment_μB_per_formula_unit": 1.0, "magnetisation_T": 0.066, "site_moments_μB": {"Np": 0.45, "O2": -0.04}, "spin_polarisation_at_fermi_level_percent": 100, "whole_band_gap_of_the_insulating_spin_eV": 1.94, "with_spin_orbit": {"sizes_of_spin_moments_μB": {"Np": 0.38}, "net_spin_moment_μB_per_formula_unit": 0.87}, "without_it_on_the_same_k_points": {"sizes_of_spin_moments_μB": {"Np": 0.45}, "net_spin_moment_μB_per_formula_unit": 1.0}, "list_of_orders": [{"order": "parallel spins", "energy_meV_per_magnetic_atom": 0}, {"order": "spins opposed in none of the Np–Np pairs at 3.46 Å, none at 3.60 Å, none at 4.53 Å and half at 4.79 Å", "energy_meV_per_magnetic_atom": 0.1}, {"order": "spins opposed in none of the Np–Np pairs at 3.46 Å, none at 3.60 Å, none at 4.53 Å and all at 4.79 Å", "energy_meV_per_magnetic_atom": 0.3}, {"order": "spins opposed in none of the Np–Np pairs at 3.46 Å, all at 3.60 Å, all at 4.53 Å and none at 4.79 Å", "energy_meV_per_magnetic_atom": 4.4}]}, "ground_state": {"method": "r²SCAN", "program": "dft", "energy_above_hull_meV_per_atom": 69}, "notes_on_the_results": {"notes": ["By their coarse meshes of k-points, the list's energies can be several meV off.", "The magnetic order is undecided, since the lowest states are too close to rank with confidence. One of them has opposed spins and no net moment, and the values are for another. The pairs that O bridges at over 140° are Np–O–Np at 4.53 Å (149°).", "This is the lowest state found from 13 collinear starts. The list's distances and energies, per Np, are from rougher runs with fewer k-points, on the structure relaxed from parallel spins. With the full k-points, and relaxed only where that promised a gain, the best other state lies 0.1 meV per Np higher. The list leaves out further states, from +4.5 up.", "The ground state's Fermi level lies about 0.2 eV above a gap of about 0.7 eV, with 1 electron between them for every 11 atoms, and less than 0.1 eV below a gap of about 0.8 eV, with 1 hole between them for every 11 atoms. It is a half-metal, with its gap in the minority spin. r²SCAN puts the filled 5f levels of neptunium too high and the empty ones too low, which can close a gap, and then makes its magnetic order and spin polarisation unreliable. Such salts are usually insulators, so the real crystal may well have a gap."]}}